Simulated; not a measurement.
{"formula": "Cs2LiPa2Se6", "space_group": "C2/m", "property": "magnetic ground state among collinear orders", "method": {"name": "r²SCAN+rVV10", "program": "dft", "known_error": "On compounds of Ce, Yb and the actinides in our tests, it told rightly whether a magnet has a net moment or is an antiferromagnet in 29 of 41, and gave moments to 30 of 43 that have no magnetic order. Its competing phases and elements may have used any of our builds. Put on one zero, their energies agreed within 0.13 meV per atom in nine of ten, but about one magnetic run in fifty ended in another state."}, "notes": ["The moments are spins alone, and a site's is that within a sphere whose radius is about 0.4 of its atom's shortest bond.", "The values with spin–orbit coupling rest on a further run, with no atom moved and the spins started along c. All the others leave it out.", "Few compounds of Pa have been made, so a missing competing phase is likelier than usual.", "A partly filled 5f shell has several states in r²SCAN, and a calculation can end in one that is up to 0.1 eV per atom above the lowest, with another gap and another ranking of the magnetic orders.", "The moments on protactinium are the spins alone, without the orbital moment, which opposes the spin and is usually as large or larger. The real moments on protactinium, and their order, may be quite different, or they may vanish.", "r²SCAN puts the filled 5f levels of protactinium too high and the empty ones too low, so the real gap may be much wider than r²SCAN's.", "The ground state's two gaps alone don't show whether spin–orbit coupling has inverted the bands.", "With spin–orbit coupling a gap in r²SCAN+rVV10 is usually too narrow, unless the bands are inverted, so it needn't be nearer the real one than the gap without."], "caution": "Some of these results are doubtful; see the notes after them.", "values": {"magnetic_order": "ferromagnetic", "kind_of_order_is_decided_in_this_method": false, "net_moment_μB_per_formula_unit": 1.0, "magnetisation_T": 0.031, "site_moments_μB": {"Pa": 0.48}, "with_spin_orbit": {"sizes_of_spin_moments_μB": {"Pa": 0.41}, "net_spin_moment_μB_per_formula_unit": 0.88}, "without_it_on_the_same_k_points": {"sizes_of_spin_moments_μB": {"Pa": 0.48}, "net_spin_moment_μB_per_formula_unit": 1.0}, "list_of_orders": [{"order": "parallel spins", "energy_meV_per_magnetic_atom": 0}, {"order": "spins opposed in none of the Pa–Pa pairs at 4.03 Å, none at 4.20 Å and all at 8.72 Å", "energy_meV_per_magnetic_atom": 0.0}, {"order": "spins opposed in none of the Pa–Pa pairs at 4.03 Å, half at 4.20 Å and none at 8.72 Å", "energy_meV_per_magnetic_atom": 0.4}, {"order": "spins opposed in none of the Pa–Pa pairs at 4.03 Å, half at 4.20 Å and all at 8.72 Å", "energy_meV_per_magnetic_atom": 0.4}, {"order": "spins opposed in all of the Pa–Pa pairs at 4.03 Å, none at 4.20 Å and none at 8.72 Å", "energy_meV_per_magnetic_atom": 15.1}]}, "structure": {"cell": {"a": 7.233, "b": 12.336, "c": 8.721, "beta": 104.4}, "sites": [["Cs", "4g", 0, 0.1627, 0], ["Li", "2c", 0, 0, 0.5], ["Pa", "4h", 0, 0.3367, 0.5], ["Se", "4i", 0.2901, 0, 0.311], ["Se", "8j", 0.229, 0.173, 0.6807]], "relaxed_in": "r²SCAN+rVV10", "starting_structure": "a calculated one from the Alexandria database"}, "ground_state": {"method": "r²SCAN+rVV10", "program": "dft", "energy_above_hull_meV_per_atom": 49}, "notes_on_the_results": {"notes": ["By their coarse meshes of k-points, the list's energies can be several meV off.", "The magnetic order is undecided, since the lowest states are too close to rank with confidence. The values are for one of them.", "This is the lowest state found from 13 collinear starts. The list's distances and energies, per Pa, are from rougher runs with fewer k-points, on the structure relaxed from parallel spins. In the rougher runs, an opposed order at +0.7 meV per Pa has a gap in r²SCAN+rVV10 that is 0.11 eV wider than parallel spins'. The list leaves out further states, from +0.7 up. In the list, the state at +15.1 is a metal."]}}